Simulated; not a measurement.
{"material": "amorphous Zr₅₃La₄₇ oxynitride with 30% N", "family": "amorphous high-κ oxides", "design": {"base": "La", "second": "Zr", "second_percent": 53, "third": null, "third_percent": 0, "fourth": null, "fourth_percent": 0, "nitrogen": 30}, "nominal_atomic_percent": {"La": 18.54, "N": 18.16, "O": 42.38, "Zr": 20.91}, "method": "One cell of this glass, which learned potentials quenched from the melt and DFT then relaxed. One cell's values scatter about the glass's. Springs kept the hot anions from pairing. So fast a quench leaves more disorder than a real glass has, and the composition may really crystallise or unmix. VASP then calculated the cells in r²SCAN+rVV10 at one k-point, without spin. A cell counts as relaxed if no force is over 0.15 eV/Å. A learned potential proposes how the ions follow a strain or a field, and directions in which it slides are pinned. That can leave one cell's modulus a fifth too high. The moduli are Voigt's averages, an upper bound. Neighbours are counted within 1.32 times the cation's usual distance to its three nearest anions, and their means are over the cations. The mean bond length averages each kind of bond's median. The formation energy is from the elements' crystals and molecules, whose runs had their own cutoff and k-meshes, with no correction. The electrons' responses are plain r²SCAN's. The spectrum is of independent electrons on a finer mesh, with the empty bands raised by HSE06's shift. Tauc's line is fitted where α is 30,000 to 200,000 per cm, and no gap is given where it ends well below the cells' lowest transitions. The index is at 633 nm, from ε∞ in a finite field, with that spectrum's dispersion.", "check_against_measurements": {"summary": "Against measurements on dense films and bulk glasses of oxides and oxynitrides, this method's mean error, and its root-mean-square error in a change, were: density 1% low and 5% (45 cases); Young's modulus 18% low and 21% (29 cases); index 1% high and 3% (34 cases); dielectric constant κ 3% low and 37% (76 cases); Tauc gap 13% low and 23% (31 cases, and 1 with no value). Over amorphous materials of all sorts, they were 1% high and 2% for 50 bond lengths, and 1% high and 13% for 53 coordination numbers. No formation energy or thermal conductivity was compared.", "properties": {"density": {"bar": "met", "least_change_taken_as_resolved": "12%"}, "Young's modulus": {"bar": "missed, with an error in a change of 21% (23% among films), against a bar of 11% and 64% for predicting no change", "least_change_taken_as_resolved": "26%"}, "refractive index": {"bar": "missed, with an error in a change of 4.1% among films, against a bar of 3.5% and 19% for predicting no change", "least_change_taken_as_resolved": "7%"}, "dielectric constant κ": {"bar": "missed, with an error in a change of 37% (45% among films), against a bar of 15% and 90% for predicting no change", "least_change_taken_as_resolved": "57%"}, "Tauc gap": {"bar": "missed, with an error in a change of 23%, against a bar of 9% and 39% for predicting no change", "least_change_taken_as_resolved": "26%"}, "mean bond length": {"bar": "missed, with an error in a change of 2.7% among films, against a bar of 2% and 22% for predicting no change", "least_change_taken_as_resolved": "4%"}, "mean coordination number": {"bar": "missed, with an error in a change of 13% (15% among films), against a bar of 10% and 69% for predicting no change", "least_change_taken_as_resolved": "17%"}}}, "known_limit": "In the comparison with measurements, five of nine films with much La or Zr had a calculated κ of 1.6 to 1.8 times the measured one, though two of LaLuO₃ had a third too little. So a rise in κ that comes from adding either may not be real.", "atoms_in_the_cell": {"La": 18, "N": 18, "O": 42, "Zr": 21}, "density_g_per_cm3": 5.854, "youngs_modulus_gpa": 103.559, "mean_coordination": 5.897, "mean_bond_length_angstrom": 2.298, "formation_energy_ev_per_atom": -3.045, "bulk_modulus_gpa": 107.986, "shear_modulus_gpa": 38.637, "failures": [], "structure_from_the_learned_potential": {"cubic_cell_side_angstrom": 11.515, "positions_angstrom": {"La": [[4.773, 4.282, 0.011], [3.302, 5.922, 8.601], [7.016, 3.37, 3.14], [8.372, 11.24, 2.302], [4.459, 8.628, 6.061], [2.709, 0.637, 5.856], [4.466, 6.28, 3.091], [8.91, 3.677, 11.245], [7.973, 8.42, 5.385], [1.046, 11.347, 2.819], [6.719, 0.433, 5.841], [10.591, 10.845, 6.226], [1.13, 7.541, 5.235], [0.132, 3.786, 7.964], [7.927, 9.937, 8.995], [1.937, 9.402, 8.604], [10.546, 2.461, 4.112], [7.402, 7.307, 1.106]], "N": [[2.962, 10.145, 1.404], [3.757, 5.939, 6.322], [10.36, 4.05, 5.82], [7.748, 4.88, 5.201], [6.138, 11.0, 1.328], [9.117, 8.972, 1.152], [1.322, 2.373, 9.866], [0.524, 6.142, 8.61], [5.08, 6.29, 10.233], [2.098, 1.308, 1.26], [6.677, 0.484, 9.6], [4.194, 1.29, 10.5], [4.918, 4.037, 4.54], [6.661, 4.779, 7.876], [0.399, 4.983, 0.203], [4.864, 1.477, 7.474], [0.764, 8.986, 3.492], [8.288, 7.584, 7.991]], "O": [[10.776, 11.069, 1.502], [8.392, 10.534, 6.656], [4.311, 3.763, 9.154], [8.658, 7.204, 3.372], [2.676, 0.145, 8.243], [2.303, 3.101, 7.048], [2.8, 3.893, 1.472], [3.573, 8.391, 3.633], [11.389, 8.981, 7.344], [6.67, 3.163, 10.586], [6.212, 10.029, 4.259], [5.12, 8.112, 1.317], [2.445, 2.472, 4.29], [7.916, 1.803, 1.098], [6.191, 5.259, 1.793], [10.274, 7.081, 5.81], [0.425, 0.642, 4.935], [2.365, 9.685, 6.18], [0.353, 3.281, 2.42], [2.091, 5.456, 4.109], [0.96, 10.824, 10.494], [9.24, 4.151, 2.922], [3.869, 0.282, 3.609], [3.832, 8.143, 8.238], [5.795, 10.167, 7.344], [8.293, 1.372, 4.138], [2.573, 6.512, 1.664], [8.126, 5.915, 10.846], [10.662, 8.123, 9.965], [9.776, 10.926, 10.106], [7.644, 2.205, 7.171], [10.989, 1.083, 7.874], [5.239, 2.439, 1.638], [11.225, 6.408, 3.212], [9.537, 9.743, 4.074], [9.491, 3.99, 8.822], [0.293, 8.16, 0.905], [6.602, 8.427, 10.28], [2.418, 7.57, 10.513], [10.639, 2.097, 11.304], [3.885, 10.031, 10.142], [5.997, 7.132, 5.004]], "Zr": [[8.496, 3.973, 6.978], [5.839, 5.33, 5.959], [9.528, 5.524, 4.403], [10.373, 7.359, 7.958], [2.796, 11.474, 11.337], [10.603, 9.653, 11.493], [4.836, 10.174, 2.625], [4.915, 11.313, 8.809], [1.06, 5.19, 2.243], [6.199, 1.139, 0.07], [4.591, 8.162, 10.834], [10.337, 8.353, 2.771], [2.117, 8.435, 2.02], [7.027, 6.443, 9.283], [6.163, 2.685, 8.611], [3.103, 2.173, 8.848], [11.25, 0.847, 9.792], [0.588, 6.745, 10.668], [3.026, 4.19, 5.364], [0.958, 2.908, 0.35], [3.439, 2.195, 2.543]]}}, "structure_relaxed_by_dft": {"cubic_cell_side_angstrom": 11.484, "positions_angstrom": {"La": [[4.783, 4.274, 0.043], [3.333, 5.881, 8.54], [6.887, 3.286, 3.194], [8.291, 11.146, 2.37], [4.43, 8.608, 6.02], [2.702, 0.605, 5.853], [4.446, 6.265, 3.101], [8.91, 3.701, 0.306], [7.984, 8.368, 5.398], [1.008, 11.266, 2.836], [6.767, 0.454, 5.899], [10.605, 10.758, 6.292], [1.083, 7.529, 5.274], [0.137, 3.817, 7.967], [7.906, 9.866, 8.987], [1.887, 9.317, 8.58], [10.498, 2.341, 4.071], [7.366, 7.282, 1.096]], "N": [[2.958, 10.132, 1.432], [3.738, 5.973, 6.224], [10.327, 3.98, 5.641], [7.7, 4.88, 5.119], [6.113, 10.957, 1.321], [9.076, 8.933, 1.126], [1.3, 2.392, 9.816], [0.763, 6.119, 8.573], [5.131, 6.255, 10.193], [2.05, 1.281, 1.261], [6.657, 0.436, 9.6], [4.187, 1.281, 10.505], [4.877, 3.976, 4.552], [6.615, 4.771, 7.82], [0.372, 4.97, 0.189], [4.878, 1.512, 7.486], [0.79, 8.921, 3.458], [8.213, 7.628, 7.935]], "O": [[10.717, 11.002, 1.499], [8.393, 10.513, 6.669], [4.324, 3.744, 9.197], [8.629, 7.2, 3.331], [2.638, 0.164, 8.24], [2.297, 3.25, 7.115], [2.758, 3.845, 1.486], [3.593, 8.383, 3.624], [11.36, 8.793, 7.243], [6.715, 3.133, 10.619], [6.284, 10.041, 4.199], [5.086, 8.082, 1.325], [2.356, 2.465, 4.296], [7.881, 1.776, 1.23], [6.174, 5.196, 1.824], [10.179, 6.942, 5.781], [0.423, 0.592, 4.976], [2.318, 9.706, 6.17], [0.236, 3.271, 2.358], [2.034, 5.437, 4.095], [0.944, 10.782, 10.465], [9.093, 4.14, 2.722], [3.87, 0.28, 3.648], [3.797, 8.13, 8.192], [5.742, 10.165, 7.285], [8.243, 1.358, 4.189], [2.598, 6.445, 1.651], [8.148, 5.836, 10.885], [10.657, 8.035, 9.891], [9.783, 10.854, 9.999], [7.743, 2.264, 7.288], [10.905, 1.198, 7.865], [5.185, 2.406, 1.65], [11.151, 6.366, 3.14], [9.582, 9.721, 4.093], [9.585, 5.043, 8.282], [0.318, 8.163, 0.871], [6.631, 8.368, 10.295], [2.485, 7.565, 10.547], [10.548, 2.176, 11.179], [3.882, 9.995, 10.108], [5.994, 7.136, 5.003]], "Zr": [[8.506, 4.066, 6.837], [5.796, 5.319, 5.931], [9.505, 5.469, 4.256], [10.243, 7.106, 7.942], [2.776, 11.407, 11.312], [10.571, 9.595, 11.422], [4.838, 10.135, 2.638], [4.911, 11.286, 8.78], [1.05, 5.155, 2.23], [6.188, 1.122, 0.069], [4.6, 8.133, 10.791], [10.312, 8.34, 2.734], [2.134, 8.386, 1.984], [7.09, 6.37, 9.275], [6.199, 2.719, 8.625], [3.109, 2.164, 8.855], [11.198, 0.861, 9.757], [0.647, 6.708, 10.604], [2.976, 4.186, 5.351], [0.975, 2.912, 0.323], [3.388, 2.158, 2.562]]}}, "run_times": ["melt and quench on the learned potential PET-MAD-S 1.6 (with VASP's single points, to correct its pressure), 6 runs (99 to 101 atoms): 7,338 to 7,930 s each on 4 vCPUs (AMD EPYC).", "r²SCAN+rVV10 relaxation in VASP, 6 runs (99 to 101 atoms): 747 to 2,180 s each on 16 vCPUs (AMD EPYC).", "r²SCAN response to a field in VASP, 4 runs (99 to 101 atoms): 4,077 to 5,957 s each on 16 vCPUs (AMD EPYC).", "r²SCAN+rVV10 force constants in VASP, 4 runs (99 to 101 atoms): 901 to 1,752 s each on 16 vCPUs (AMD EPYC, Intel Xeon).", "r²SCAN+rVV10 elastic constants in VASP, 5 runs (99 to 101 atoms): 1,180 to 4,144 s each on 16 vCPUs (AMD EPYC, Intel Xeon).", "HSE06 levels in VASP, 4 runs (99 to 101 atoms): 408 to 578 s each on 16 vCPUs (AMD EPYC).", "r²SCAN optical spectrum in VASP, 4 runs (99 to 101 atoms): 1,108 to 1,855 s each on 16 vCPUs (AMD EPYC, Intel Xeon).", "r²SCAN+rVV10 elastic constants in VASP, with no result: 2,363 s on 16 vCPUs (AMD EPYC)."]}